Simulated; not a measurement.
{"fragment": "TaBr3", "formula": "TaBr3", "face": "ε-TaN(10-11)", "about": "Part of a network of reactions for the thermal atomic layer deposition of TaN on itself. The slab was cut from the crystal at rev-vdW-DF2's lattice (a = 5.210, c = 2.913 Å), and is 9.2 Å thick, with its lowest 58% of atoms held and N outermost. In rev-vdW-DF2 it had the lowest surface energy of 12 endings with the film's own formula, of 4 low-index faces that aren't polar, each in its smallest cell. In rev-vdW-DF2's tests of this slab with Cl, CO and an adatom, a finer k-mesh than the energies' moved an energy of adsorption by up to 0.02 eV (0.7%), a wider cell (where the site was the same) by 0.006 eV (0.3%), and more held layers by 0.03 eV (1.1%), where the percentages are of those energies' mean size. Vibrations are taken on a rigid slab, so by the reduced mass the stretch of a bond to one of its N, other than H's, can be a quarter or more too low. The film is taken to be this form of the crystal, though it may grow in another, or be amorphous.", "method": "Plane-wave PAW DFT. rev-vdW-DF2 made the structures and vibrations, from starts that learned potentials proposed, and r²SCAN+rVV10, optB88-vdW and RPBE are single points on those structures. optB88-vdW is close kin to rev-vdW-DF2, so their agreement shows little, and RPBE has no dispersion, so it binds large fragments too weakly. A star marks what is adsorbed. Each fragment is alone in its cell on a clean face, where a film that grows is crowded and rough. Energies are electronic, with no zero-point energy unless they say so. The slab is Ta48N48, with its lowest 56 atoms held, in a cell of 1.12 nm² by 25 Å, with a dipole correction. Its k-mesh is 2×2 shifted for structures and 3×3 shifted for energies, which are extrapolated from a Gaussian smearing of 0.2 eV. Each energy had a search for lower electronic states. rev-vdW-DF2's also tested for a magnet, and the other methods have spin only where it found one. Free molecules and solids were relaxed in rev-vdW-DF2 too, in cells and meshes of their own, and each method has one cutoff for them and the slab. Atoms count as bonded within 1.22 times the sum of their covalent radii plus 0.1 Å, and hollows of different stacking aren't told apart. Wavenumbers are with the slab held still, so by the reduced mass the stretch of a bond to one of its atoms is too low, by up to about half where that atom is much the lighter.", "search": "The learned potential PET-MAD relaxed 112 starts, which were made by docking it at random sites. It then tried 64 changes to the lowest. Another learned potential relaxed 144 more starts. DFT relaxed 5 of the proposed structures.", "known_errors": ["Against 9 binding energies of H, O and small molecules on Ru, Rh and Ir, derived from measurements, the mean absolute error was 0.33 eV (29% of the mean size) in rev-vdW-DF2, 0.49 (43%) in r²SCAN+rVV10, 0.33 (29%) in optB88-vdW and 0.29 (25%) in RPBE. In rev-vdW-DF2, all of them were too strong. RPBE's error is mostly that of NH₃ and two alkanes, which it binds too weakly or not at all. In rev-vdW-DF2, 7 differences between them of over 0.2 eV (0.61 on average) were 25% off, and 100% had the right sign. So rev-vdW-DF2 missed our pass mark (0.2 eV and 25%, with differences under 50% off and 85% right in sign). Trends between faces are barely tested. No measured case had a halogen, a precursor or a large ligand, or was on Mo or a compound.", "In all 26 whole reactions that were checked against tabulated enthalpies (of metal halides, carbonyls and RuO₄), all four methods put the way from the gaseous precursor to the film too far uphill, by a mean 1.6 to 1.9 eV a molecule (47% to 57% of the mean size). Their spread doesn't show this error, and how it's shared among the steps is unknown.", "A random 75 early fragments were searched again, about three times as hard and from another seed. In rev-vdW-DF2 that found a state over 0.1 eV lower (3% of a mean formation energy) in 6 of them, by at most 0.8 eV. The larger ones among them had had about 50 to 65 starts on PET-MAD, where later ones have 112."], "first_starts_that_became_something_else_on_PET-MAD": {"TaBr2* + Br*": 29}, "adsorption_energy_eV": {"reaction": "TaBr3(g) → TaBr3*", "unpaired_electrons_in_the_gas": 2, "rev-vdW-DF2": -6.07, "r²SCAN+rVV10": -6.17, "optB88-vdW": -6.01, "RPBE": -4.13, "range": "2.04 eV, 36% of their mean size (0.16 eV without RPBE)", "signs": "agree"}, "formation_energy_eV": {"reaction": "Ta(solid) + 3 HBr(g) → TaBr3* + 1.5 H2(g)", "rev-vdW-DF2": -5.92, "r²SCAN+rVV10": -6.35, "optB88-vdW": -6.15, "RPBE": -4.38, "range": "1.97 eV, 35% of their mean size (0.43 eV without RPBE)", "signs": "agree"}, "desorption": {"about": "Whole, by detailed balance with an ideal gas, assuming that every collision sticks with no barrier, on 15 sites a nm². It may react sooner. The adsorbate's atoms vibrate harmonically on a rigid slab, with imaginary modes and those under 50 cm⁻¹ raised to that, which understates the entropy of what is loosely bound.", "°C": [200, 300, 400], "rev-vdW-DF2_zero_point_change_on_adsorbing_eV": 0.03, "free_energy_of_adsorption_at_10_Pa_eV": {"rev-vdW-DF2": [-4.51, -4.2, -3.9], "r²SCAN+rVV10": [-4.62, -4.31, -4.0], "optB88-vdW": [-4.46, -4.15, -3.84], "RPBE": [-2.58, -2.27, -1.96]}, "log10_rate_constant_per_s": {"rev-vdW-DF2": [-44.5, -33.4, -25.7], "r²SCAN+rVV10": [-45.6, -34.3, -26.4], "optB88-vdW": [-43.9, -32.9, -25.3], "RPBE": [-23.9, -16.4, -11.2], "range": [21.7, 17.9, 15.2], "range_without_RPBE": [1.7, 1.4, 1.1]}}, "in_rev-vdW-DF2": {"bonded": "Ta to 2 N and 5 Ta; Br to 2 Ta; Br to 1 Ta (×2)", "bonds_to_the_slab_Å": {"Ta1–N(s)": [2.08, 2.08], "Ta1–Ta(s)": [2.61, 3.06, 3.4, 3.52, 3.56], "Br2–Ta(s)": [2.76, 2.96], "Br3–Ta(s)": [2.87], "Br4–Ta(s)": [2.8]}, "own_bonds_Å": {"Ta1–Br2": 2.79, "Ta1–Br3": 2.61, "Ta1–Br4": 2.69}, "bader_charge_e": -0.23, "bader_charges_e": {"Ta1": 1.56, "Br2": -0.6, "Br3": -0.59, "Br4": -0.59}, "work_function_eV": {"clean": 4.28, "with_it": 4.18}, "d_band_centre_of_the_bonded_atoms_when_clean_eV": 0.92, "largest_move_of_a_slab_atom_Å": 0.22, "wavenumbers_cm-1": "44 59 71 78 91 98 106 128 146 166 178 199", "poses_and_their_eV_above_it_on_the_structures_mesh": [["Ta to 2 N and 5 Ta; Br to 2 Ta; Br to 1 Ta (×2)", 0.0], ["Ta to 2 N and 3 Ta; Br to 2 Ta; Br to 1 Ta (×2)", 0.32], ["Ta to 2 N and 4 Ta; Br to 2 Ta; Br to 3 Ta", 0.36]], "structure_Å": "Ta1 0.00 0.00 0.98; Br2 2.04 -1.80 1.61; Br3 -1.97 1.24 2.15; Br4 1.84 1.82 1.71; Ta(s) -1.13 -0.29 -1.35; Ta(s) 0.79 2.34 -0.83; Ta(s) 0.79 -2.91 -0.84; N(s) 0.95 0.27 -0.84; Ta(s) 3.05 -0.30 -0.48; Ta(s) -2.28 2.31 -0.49; N(s) -0.70 -1.78 0.17"}, "run_times": ["a search for a fragment's poses with the learned potential PET-MAD (100 atoms): 493 s on 16 vCPUs (Intel Xeon).", "relaxations with a learned potential, and not DFT (100 atoms): 21 s on one shared H100.", "rev-vdW-DF2 relaxation of a slab, 6 runs (96 to 100 atoms): 72 to 411 s each on 16 vCPUs (AMD EPYC, Intel Xeon).", "rev-vdW-DF2 single point on a slab, with a search for lower electronic states, 3 runs (96 to 100 atoms): 51 to 1,028 s each on 16 vCPUs (AMD EPYC, Intel Xeon).", "r²SCAN+rVV10 single point on a slab, with a search for lower electronic states, 2 runs (96 to 100 atoms): 341 to 514 s each on 16 vCPUs (Intel Xeon).", "optB88-vdW single point on a slab, with a search for lower electronic states, 2 runs (96 to 100 atoms): 78 to 178 s each on 16 vCPUs (AMD EPYC, Intel Xeon).", "RPBE single point on a slab, with a search for lower electronic states, 2 runs (96 to 100 atoms): 106 to 153 s each on 16 vCPUs (AMD EPYC, Intel Xeon).", "rev-vdW-DF2 force constants of an adsorbate by finite differences in the DFT code (100 atoms): 674 s on 16 vCPUs (Intel Xeon)."]}